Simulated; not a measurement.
{"formula": "ZnF2", "space_group": "P4_2/mnm", "property": "the optical frequencies, with the atoms that move in each", "method": {"name": "lattice dynamics at Γ, starting from the crystal as relaxed in MS2", "program": "VASP 6.6.1", "run_in": "MS2", "as_run": ["VASP calculated the vibrations at Γ from displacements in MS2, for the relaxed crystal."], "in_general": "The harmonic frequencies at the zone centre of the primitive cell are calculated in the ground state's own method and magnetic order, for a metal or an insulator. They leave out the longitudinal shift, anharmonicity and the rest of the zone, so they can't show that a crystal is stable. Against 15 or more crystals' measurements, r²SCAN's and HSE06's highest frequency was typically 2 or 3% off, more if soft. Our DFT code gives the force constants, or VASP the forces on displaced atoms, from which our own scripts take them. The scripts impose the crystal's symmetry and the acoustic sum rule, and find the modes."}, "notes": ["VASP calculated the vibrations at Γ from displacements in MS2, for the relaxed crystal."], "structure": {"cell": {"a": 4.7, "c": 3.12}, "sites": [["Zn", "2a", 0, 0, 0], ["F", "4f", 0.3034, 0.3034, 0]], "relaxed_in": "MS2", "starting_structure": "a measured one from the Crystallography Open Database"}, "values": {"lowest_optical_vibration_at_Γ_in_cm⁻¹": 64, "highest_vibration_at_Γ_without_the_longitudinal_shift_in_cm⁻¹": 510}, "notes_on_the_results": {"notes": ["Optical vibrations at Γ in cm⁻¹, each with the element that has the largest share of its kinetic energy: 64 (100% F), 114 (84% Zn), 160 (×2, 73% F), 233 (×2, 100% F), 238 (×2, 99% Zn), 245 (100% F), 286 (63% F), 324 (100% F), 351 (84% F), 373 (×2, 89% F), 510 (100% F). In a polar crystal these are the transverse frequencies.", "Each element's frequency in cm⁻¹, if one of its atoms moved in every primitive cell, all in step, with the other atoms held, as a root mean square over sites and directions: Zn 190 and F 286. That leaves out the forces between an atom and its own copies, the nearest 3.1 Å away, so an atom that moved alone could be far faster. The root mean square of all the frequencies at Γ, with the three acoustic ones as zero, is 258 cm⁻¹."]}, "run_times": {"this_calculation": ["VASP, MS2 forces in one displaced cell for Γ phonons, 8 runs (6 atoms, 128 k-points): 39 to 76 s each on 16 vCPUs, summing to 7.2 min."]}}